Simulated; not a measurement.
{"formula": "NiFeTe", "space_group": "P-3m1", "property": "magnetic ground state among collinear orders", "method": {"name": "r²SCAN+rVV10", "program": "dft", "known_error": "On metals of V to Ni other than oxides and halides in our tests, it told rightly whether a magnet has a net moment or is an antiferromagnet in 82 of 96, made strong magnets' net moments 14% too large on average, and gave moments to 13 of 22 that have no magnetic order. Its competing phases and elements may have used any of our builds. Put on one zero, their energies agreed within 0.13 meV per atom in nine of ten, but about one magnetic run in fifty ended in another state."}, "notes": ["The moments are spins alone, and a site's is that within a sphere whose radius is about 0.4 of its atom's shortest bond.", "The values with spin–orbit coupling rest on a further run, with no atom moved and the spins started along c. All the others leave it out.", "The polarisation is averaged over about 0.1 eV.", "Moments that are too large can reverse the polarisation's sign, as they do in iron.", "In our tests, without rVV10, r²SCAN made most magnetic metals' net moments too large, a few by over half. A weak moment can be several times too large, and even a large one may not be real."], "caution": "Some of these results are doubtful; see the notes after them.", "values": {"magnetic_order": "ferromagnetic", "kind_of_order_is_decided_in_this_method": true, "net_moment_μB_per_formula_unit": 3.3, "magnetisation_T": 0.72, "site_moments_μB": {"Ni": 0.47, "Fe": 2.92}, "spin_polarisation_at_fermi_level_percent": 6, "with_spin_orbit": {"sizes_of_spin_moments_μB": {"Ni": 0.45, "Fe": 2.91}, "net_spin_moment_μB_per_formula_unit": 3.26}, "without_it_on_the_same_k_points": {"sizes_of_spin_moments_μB": {"Ni": 0.43, "Fe": 2.9}, "net_spin_moment_μB_per_formula_unit": 3.24}, "list_of_orders": [{"order": "parallel spins", "energy_meV_per_magnetic_atom": 0}, {"order": "spins opposed in none of the Fe–Fe pairs at 2.48 Å and all at 7.16 Å", "energy_meV_per_magnetic_atom": 7.6}, {"order": "spins opposed in 1/6 of the Fe–Fe pairs at 2.48 Å and 5/6 at 7.16 Å", "energy_meV_per_magnetic_atom": 54}, {"order": "spins opposed in 1/3 of the Fe–Fe pairs at 2.48 Å and 1/3 at 7.16 Å", "energy_meV_per_magnetic_atom": 103}, {"order": "spins opposed in all of the Fe–Fe pairs at 2.48 Å and all at 7.16 Å", "energy_meV_per_magnetic_atom": 214}]}, "structure": {"cell": {"a": 4.009, "c": 7.663}, "sites": [["Ni", "2c", 0, 0, 0.1608], ["Fe", "2d", "1/3", "2/3", 0.0571], ["Te", "2d", "1/3", "2/3", 0.7017]], "relaxed_in": "r²SCAN+rVV10", "starting_structure": "a calculated one from the Alexandria database"}, "ground_state": {"method": "r²SCAN+rVV10", "program": "dft", "energy_above_hull_meV_per_atom": 28}, "notes_on_the_results": {"notes": ["By their coarse meshes of k-points, the list's energies can be several meV off.", "This is the lowest state found from 11 collinear starts. The list's distances and energies, per Fe, are from rougher runs with fewer k-points, on the structure relaxed from parallel spins. With the two compared states relaxed and with the full k-points, the best other state lies 6.0 meV per Fe higher. The list leaves out further states, from +107 up."]}}